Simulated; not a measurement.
{"formula": "RbSn4S8", "space_group": "C2/m", "property": "electric field gradients and quadrupole couplings", "method": {"name": "r²SCAN+rVV10", "program": "dft", "known_error": "In our tests on 74 crystals, 83 quadrupole couplings of various elements lay typically 10% from the measured ones, and within 25% four times in five, though small ones can be far off."}, "notes": ["The gradients are for atoms at rest. Vzz is the tensor's principal value of largest size. A coupling is the size of eQVzz/h, for the isotope's tabulated quadrupole moment Q (Stone, IAEA, INDC(NDS)-0833, 2021). A site's number counts its element's sites in the structure's order.", "Spin–orbit coupling is left out, which can move the gradients at and beside Sn. In our tests it moved some heavy elements' by next to nothing, and Bi's in Bi₂Se₃ by over half."], "caution": "Some of these results are doubtful; see the notes after them.", "structure": {"cell": {"a": 12.807, "b": 7.386, "c": 10.338, "beta": 127.7}, "sites": [["Rb", "2a", 0, 0, 0], ["Sn", "4h", 0, 0.2526, 0.5], ["Sn", "4i", 0.2538, 0, 0.506], ["S", "4i", -0.0032, 0, 0.3235], ["S", "4i", 0.4923, 0, 0.3168], ["S", "8j", 0.2443, 0.2481, 0.3195]], "relaxed_in": "r²SCAN+rVV10", "starting_structure": "a calculated one from the Alexandria database"}, "values": {"sites": {"Rb": {"Vzz_1e21_V_per_m2": -3.23, "asymmetry": 0.05, "Vzz_axis": "at 38° to its shortest bond (to S)", "isotope": "87Rb", "quadrupole_coupling_size_MHz": 10.4, "highest_NQR_line_MHz": 5.22}, "Sn1": {"Vzz_1e21_V_per_m2": 1.27, "asymmetry": 0.42}, "Sn2": {"Vzz_1e21_V_per_m2": 1.07, "asymmetry": 0.87}, "S1": {"Vzz_1e21_V_per_m2": -3.86, "asymmetry": 0.1, "isotope": "33S", "quadrupole_coupling_size_MHz": 6.48, "highest_NQR_line_MHz": 3.25}, "S2": {"Vzz_1e21_V_per_m2": -3.54, "asymmetry": 0.19, "isotope": "33S", "quadrupole_coupling_size_MHz": 5.94, "highest_NQR_line_MHz": 2.99}, "S3": {"Vzz_1e21_V_per_m2": -3.7, "asymmetry": 0.25, "isotope": "33S", "quadrupole_coupling_size_MHz": 6.2, "highest_NQR_line_MHz": 3.14}}}, "ground_state": {"method": "r²SCAN+rVV10", "program": "dft", "energy_above_hull_meV_per_atom": 24, "magnetic_order": "none"}, "notes_on_the_results": {"notes": ["At Sn1, Sn2, S1, S2 and S3, a coarser mesh of k-points may change the gradient by up to a quarter, or by 0.04 × 10²¹ V/m² where it is small.", "Where the asymmetry is near 1, Vzz's sign and axis say little.", "The remaining notes are on the crystal's structure and ground state.", "The ground state's Fermi level lies about 0.4 eV above a gap of about 1.8 eV, with 1 electron between them for every 13 atoms."]}, "run_times": {"this_property": ["r²SCAN+rVV10 single point with electric field gradients, 2 runs (13 atoms): 10 s (245 k-points) and 13 s (486 k-points) on 16 vCPUs (AMD EPYC)."]}}